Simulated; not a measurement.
{"formula": "Cu2TeI4", "space_group": "I4/m", "property": "effective masses", "method": {"name": "r²SCAN+rVV10 without spin–orbit coupling or phonons, as the bare bands' conductivity masses, averaged over each edge's carriers at 300 K", "program": "The DFT code and BoltzTraP2 26.3.1", "known_error": "In our tests against HSE06 with spin–orbit coupling, r²SCAN's mean masses were 8% off for the electrons of 12 semiconductors and 13% off for the holes of nine, which were mostly too light."}, "notes": ["A carrier's mass is the harmonic mean over directions.", "The distance to the next band is the least at one k-point, among the states within 0.1 eV of the edge.", "Spin–orbit coupling on its heavy atoms can change the masses markedly.", "Coordinates of k are in the reciprocal axes of the conventional cell.", "The remaining notes are on the crystal's structure and ground state.", "r²SCAN binds monovalent Cu in halides too weakly against divalent Cu and the metal, by 0.3 to 0.5 eV for each Cu atom in our tests against measurement. So it makes the real CuCl, CuBr and CuI unstable, and halides with less Cu too stable.", "r²SCAN+rVV10 puts Cu's and Ag's filled d levels too high, so such a compound's gap is typically 1 to 2 eV too narrow, and can close."], "caution": "Some of these results are doubtful; see the notes after them.", "values": {"electron_mass_mₑ": 0.89, "electron_masses_by_direction_mₑ": {"in the ab plane": 0.7, "along c": 1.9}, "electron_density_of_states_mass_mₑ": 3.0, "effective_density_of_conduction_states_at_300_K_per_cm3": 1.3e+20, "conduction_bottom_at": "near k = (0.45, 0.16, 0.01)", "distance_to_the_next_conduction_band_eV": 0.0, "hole_mass_mₑ": 1.6, "hole_masses_by_direction_mₑ": {"in the ab plane": 4.5, "along c": 0.7}, "hole_density_of_states_mass_mₑ": 3.2, "effective_density_of_valence_states_at_300_K_per_cm3": 1.4e+20, "valence_top_at": "Γ", "distance_to_the_next_valence_band_eV": 0.05}, "structure": {"cell": {"a": 8.025, "c": 6.927}, "sites": [["Cu", "4d", 0, 0.5, 0.25], ["Te", "2a", 0, 0, 0], ["I", "8h", 0.1746, 0.3323, 0]], "relaxed_in": "r²SCAN+rVV10", "starting_structure": "a calculated one from the Alexandria database"}, "ground_state": {"method": "r²SCAN+rVV10", "program": "dft", "energy_above_hull_meV_per_atom": 57, "magnetic_order": "none"}, "notes_on_the_results": {"notes": ["With spin–orbit coupling the valence top is at a point near k = (0.02, 0.26, 0.01), so the holes' masses may differ from these."]}, "run_times": {"this_property": ["r²SCAN+rVV10 single point with band energies, 2 runs (7 atoms, 45 k-points): 10 s (bands at 1 k-point) and 21 s (bands at 42 k-points) on 4 vCPUs (Intel Xeon).", "r²SCAN+rVV10 single point with band energies, 5 runs (7 atoms, 45 k-points): from 14 s (bands at 254 k-points) to 30 s (bands at 320 k-points) on 16 vCPUs (Intel Xeon), summing to 98 s.", "BoltzTraP2, band interpolation and Boltzmann transport (7 atoms, 6 bands, 794 irreducible k-points): 28 s on 4 vCPUs (AMD EPYC).", "Together these used 30 vCPU-minutes."]}}